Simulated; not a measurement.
{"formula": "Fe2Ga2S5", "space_group": "P-3m1", "property": "band gap", "method": {"name": "HSE06, without phonons or spin–orbit coupling", "program": "dft", "known_error": "In our tests on 44 magnetic insulators of 3d metals, HSE06 missed the measured gap, mostly an edge of absorption, by 0.7 eV on average, and was usually too wide."}, "notes": ["Whether the gap is direct is judged in the zone of the magnetic cell, which is twice as large as the crystal's primitive cell and folds its bands.", "HSE06 can open a false gap in a magnetic chalcogenide, pnictide or intermetallic compound of V, Cr, Fe, Co or Ni that is really a metal, or make a real gap far too wide: in one of our tests three times the measured one.", "The remaining notes are on the crystal's structure and ground state.", "r²SCAN's large moments can open a gap in a chalcogenide or pnictide of Fe, Co or Ni that is really a metal, as FeSe is, though a real gap may also be over twice as wide.", "r²SCAN+rVV10 can choose the wrong magnetic order, or give one to a crystal that really has none."], "caution": "The crystal's structure or ground state is in some doubt; see the notes after the results.", "structure": {"cell": {"a": 3.624, "c": 14.968}, "sites": [["Fe", "2d", "1/3", "2/3", 0.0951], ["Ga", "2d", "1/3", "2/3", 0.6746], ["S", "1a", 0, 0, 0], ["S", "2d", "1/3", "2/3", 0.3937], ["S", "2d", "1/3", "2/3", 0.8216]], "relaxed_in": "r²SCAN+rVV10", "starting_structure": "a calculated one from the Materials Project"}, "values": {"band_gap_eV": 1.88, "gap_type": "indirect", "least_direct_gap_eV": 2.02}, "ground_state": {"method": "r²SCAN+rVV10", "program": "dft", "energy_above_hull_meV_per_atom": 47, "band_gap_eV": 0.63, "magnetic_order": "antiferromagnetic", "kind_of_order_is_decided_in_this_method": false}, "notes_on_the_results": {"notes": ["The remaining notes are on the crystal's structure and ground state.", "Another structure of this formula, one from the Materials Project in space group P6_3/mmc, lies 7 meV per atom below the crystal.", "The magnetic order is in doubt, since the runs that ranked the orders may have filled the orbitals differently.", "In its magnetic order, a distortion strains the crystal by up to 0.8% and shifts atoms by up to 0.07 Å, which is averaged out in the structure that is given. Before that averaging, Fe has 6 S at 2.40 to 2.60 Å."]}, "run_times": {"this_property": ["HSE06 single point with band energies (18 atoms, 30 k-points, bands at 13 k-points, spin-polarised): 6.0 min on 16 vCPUs (Intel Xeon).", "PBEsol+U single point (18 atoms, 8 k-points, spin-polarised): 29 s on 4 vCPUs (Intel Xeon).", "PBEsol+U single point (18 atoms, 8 k-points, spin-polarised): 8 s on 16 vCPUs (Intel Xeon).", "PBEsol+U search for the lowest filling of the orbitals (18 atoms, 8 k-points, spin-polarised, light settings): 42 s on 4 vCPUs (Intel Xeon).", "HSE06 single point with band energies (18 atoms, 30 k-points, bands at 13 k-points, spin-polarised): 40 min on 16 vCPUs (Intel Xeon).", "Together these used 12 vCPU-hours."]}}